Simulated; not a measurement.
{"formula": "YHf5", "space_group": "P-62m", "property": "plasma frequency and Fermi velocity", "method": {"name": "r²SCAN", "program": "The DFT code and BoltzTraP2 26.3.1", "known_error": "In our tests on 28 metals, its plasma frequencies missed the measured ones by 13% in the median and were mostly too high, most of all in the magnets Fe and FeSn, at 1.7 and 2.6 times the measured."}, "notes": ["BoltzTraP2 interpolated the bands from 784 irreducible k-points. The sums over the Fermi surface are at 300 K, without spin–orbit coupling. The plasma frequency is Drude's, unscreened. All electrons are taken to have one mean free path λ, which isn't calculated. Correlations that make electrons heavier are left out."], "values": {"plasma_frequency_eV": 3.21, "rms_fermi_velocity_1e5_m_per_s": 3.7, "resistivity_times_mean_free_path_1e-16_ohm_m2": 19.4, "lowest_plasma_frequency_eV": 2.76, "highest_plasma_frequency_eV": 3.42, "resistivity_times_mean_free_path_along_best_axis_1e-16_ohm_m2": 18.2, "resistivity_times_mean_free_path_along_worst_axis_1e-16_ohm_m2": 22.3}, "structure": {"cell": {"a": 5.663, "c": 5.103}, "sites": [["Y", "1a", 0, 0, 0], ["Hf", "2c", "1/3", "2/3", 0], ["Hf", "3g", 0.3529, 0, 0.5]], "relaxed_in": "r²SCAN", "starting_structure": "a calculated one from the Open Quantum Materials Database"}, "ground_state": {"method": "r²SCAN", "program": "dft", "energy_above_hull_meV_per_atom": 68, "magnetic_order": "none"}, "notes_on_the_results": {"notes": ["The plasma frequency is 3.42 eV in the ab plane and 2.76 along c, with a root mean square of 3.21. On their own k-mesh, these sums have 0.68 states per eV and atom at the Fermi level.", "The resistivity times λ is 18.2 × 10⁻¹⁶ Ω m² in the ab plane and 22.3 along c, with a harmonic mean of 19.4."]}, "run_times": {"this_property": ["r²SCAN single point with band energies, 2 runs (6 atoms, 392 k-points): 13 s (bands at 50 k-points) and 21 s (bands at 133 k-points) on 4 vCPUs (AMD EPYC).", "r²SCAN single point with band energies, 5 runs (6 atoms, 392 k-points): from 14 s (bands at 300 k-points) to 32 s (bands at 320 k-points) on 16 vCPUs (Intel Xeon), summing to 2.2 min.", "BoltzTraP2, band interpolation and Boltzmann transport, 4 runs (6 atoms, 7 bands): from 3 s (50 irreducible k-points) to 7 s (784 irreducible k-points) on 4 vCPUs (AMD EPYC), summing to 18 s.", "Together these used 39 vCPU-minutes."]}}